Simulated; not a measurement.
{"formula": "Na3Sr(CO3)(PO4)", "space_group": "P2_1", "property": "dielectric response", "method": {"name": "r²SCAN perturbation theory, at 0 K", "program": "dft", "known_error": "In our tests against measurements, in r²SCAN, electronic permittivities of main-group and closed-shell compounds were typically 4% too high (65 crystals), and static ones under 20 were 4% off (85, mostly measured at room temperature)."}, "notes": ["The indices and the reflectance, at normal incidence, hold well below the gap and above the vibrations, and the polarisability is by Clausius and Mossotti's relation. A single permittivity is a mean over directions, and the single index and the reflectance follow from the mean electronic permittivity. The principal indices are listed lowest first, and the birefringence is their spread.", "Tensors have x along a and y in the plane of a and b, and a Born tensor is that of the atom at its site's listed position, with a row for each direction of the field. An element's sites are numbered in the structure's order.", "The listed frequencies are harmonic, at Γ and transverse, with each degenerate set given once. Stability away from Γ wasn't calculated.", "The static permittivity is for a cell that keeps its shape, so it leaves out any part from a piezoelectric strain.", "The remaining notes are on the crystal's structure and ground state.", "The gap in r²SCAN is typically 20 to 30% too narrow, by our tests."], "caution": "The crystal's structure or ground state is in some doubt; see the notes after the results.", "values": {"static_permittivity": 9.05, "electronic_permittivity": 2.42, "ionic_permittivity": 6.63, "refractive_index": 1.55, "principal_refractive_indices": [1.533, 1.562, 1.57], "birefringence": 0.037, "reflectance_below_the_gap": 0.047, "electronic_polarisability_Å3_per_formula_unit": 12.6, "static_permittivity_tensor": [[8.85, 0, -0.63], [0, 10.9, 0], [-0.63, 0, 7.35]], "electronic_permittivity_tensor": [[2.46, 0, 0], [0, 2.35, 0], [0, 0, 2.44]], "born_charges_e": [{"site": "Na1", "mean": 1.1, "tensor": [[1.14, 0.03, 0.01], [0.02, 1.01, 0.04], [-0.01, 0.01, 1.14]]}, {"site": "Na2", "mean": 1.12, "tensor": [[1.2, 0.06, 0], [-0.03, 1.07, -0.02], [0.02, 0.04, 1.08]]}, {"site": "Na3", "mean": 1.15, "tensor": [[1.09, 0.01, -0.01], [0, 1.1, 0.06], [0.01, -0.07, 1.26]]}, {"site": "Sr", "mean": 2.38, "tensor": [[2.29, -0.05, -0.02], [0, 2.61, 0.11], [-0.03, 0.11, 2.23]]}, {"site": "C", "mean": 1.96, "tensor": [[2.98, -0.39, 0.08], [-0.33, 0.37, 0.5], [0.09, 0.5, 2.54]]}, {"site": "P", "mean": 2.97, "tensor": [[2.76, 0.07, -0.1], [0.14, 3.23, -0.01], [-0.06, 0.04, 2.93]]}, {"site": "O1", "mean": -1.46, "tensor": [[-1.47, 0.02, 0.01], [0.01, -0.82, -0.29], [0.02, -0.28, -2.09]]}, {"site": "O2", "mean": -1.42, "tensor": [[-2.05, -0.04, -0.49], [-0.06, -0.74, 0.04], [-0.46, 0.07, -1.47]]}, {"site": "O3", "mean": -1.43, "tensor": [[-2.1, 0.27, 0.41], [0.25, -0.81, -0.2], [0.35, -0.23, -1.38]]}, {"site": "O4", "mean": -1.61, "tensor": [[-1.36, -0.23, -0.24], [-0.24, -1.64, -0.21], [-0.27, -0.15, -1.82]]}, {"site": "O5", "mean": -1.52, "tensor": [[-1.99, 0.11, 0.25], [0.13, -1.21, -0.08], [0.26, -0.09, -1.37]]}, {"site": "O6", "mean": -1.6, "tensor": [[-1.15, -0.01, -0.03], [-0.03, -1.78, -0.38], [-0.05, -0.37, -1.86]]}, {"site": "O7", "mean": -1.64, "tensor": [[-1.34, 0.39, 0.13], [0.41, -2.38, -0.18], [0.13, -0.17, -1.19]]}], "infrared_active_frequencies_cm-1": [45, 51, 78, 82, 86, 87, 91, 102, 103, 112, 116, 119, 124, 130, 132, 135, 137, 139, 154, 154, 159, 162, 173, 175, 180, 186, 189, 191, 192, 197, 201, 202, 206, 216, 218, 219, 222, 230, 231, 236, 241, 243, 254, 266, 272, 417, 419, 421, 444, 559, 562, 566, 577, 583, 588, 694, 694, 703, 703, 862, 864, 946, 947, 1025, 1037, 1042, 1051, 1059, 1070, 1072, 1076, 1420, 1445, 1462, 1479], "permittivity_that_each_adds": [0.3, 0.81, 0.3, 0.08, 0.07, 0.03, 0.03, 0.45, 0.0, 0.0, 0.47, 0.02, 0.35, 0.15, 0.14, 0.18, 0.2, 0.09, 0.0, 0.18, 0.08, 0.0, 0.17, 0.02, 0.0, 0.19, 0.28, 0.15, 0.15, 0.12, 0.03, 0.07, 0.01, 0.05, 0.01, 0.09, 0.0, 0.2, 0.18, 0.06, 0.01, 0.14, 0.11, 0.17, 0.07, 0.0, 0.0, 0.0, 0.0, 0.03, 0.02, 0.01, 0.02, 0.03, 0.0, 0.0, 0.0, 0.0, 0.0, 0.01, 0.0, 0.0, 0.0, 0.05, 0.02, 0.04, 0.02, 0.06, 0.0, 0.0, 0.0, 0.05, 0.0, 0.0, 0.06], "other_optical_frequencies_cm-1": [], "highest_polar_longitudinal_frequency_cm-1": 1536}, "measured": ["Measured: refractive index 1.564 (crawfordite, at 589 nm, middle principal value).", "Measured: refractive index 1.52 (crawfordite, at 589 nm, least principal value)."], "structure": {"cell": {"a": 5.28, "b": 6.864, "c": 9.096, "beta": 91.31}, "sites": [["Na", "2a", 0.0142, 0, 0.337], ["Na", "2a", 0.0223, 0.3264, 0.0261], ["Na", "2a", 0.4892, 0.2724, 0.4688], ["Sr", "2a", 0.4704, 0.5969, 0.1803], ["C", "2a", 0.0227, 0.071, 0.6527], ["P", "2a", 0.4909, 0.5555, 0.8256], ["O", "2a", 0.0259, 0.1135, 0.7923], ["O", "2a", 0.187, 0.5735, 0.421], ["O", "2a", 0.2313, 0.0297, 0.5892], ["O", "2a", 0.357, 0.9438, 0.0544], ["O", "2a", 0.2223, 0.5892, 0.8832], ["O", "2a", 0.4734, 0.4264, 0.6871], ["O", "2a", 0.3677, 0.2452, 0.2134]], "relaxed_in": "r²SCAN", "starting_structure": "a calculated one from the Materials Project"}, "ground_state": {"method": "r²SCAN", "program": "dft", "energy_above_hull_meV_per_atom": 10, "magnetic_order": "none"}, "notes_on_the_results": {"notes": ["Of the 6.63 that the ions add to the mean permittivity, 0.81 comes from the vibration at 51 cm⁻¹ (kinetic energy 58% O and 27% Na). The lowest vibration that adds 0.1 or more is at 45 cm⁻¹ (61% O, 19% Na and 16% Sr), and adds 0.30. The polar vibrations' mean frequency, weighted by what each adds and taken over inverse squares, is 94 cm⁻¹.", "The lowest optical vibration's kinetic energy is 61% O, 19% Na and 16% Sr, and the highest one's 73% C and 27% O.", "The remaining notes are on the crystal's structure and ground state.", "The crystal's relaxation moved far from the starting structure.", "Learned potentials relaxed some other structures of this formula and put them higher, and DFT didn't calculate them, so one may still be lower."]}, "run_times": {"this_property": ["r²SCAN DFPT Γ-point phonons, permittivity and Born charges with their ground state (26 atoms, 36 k-points, further k-points of its own for the field's response): 59 s on 16 vCPUs (AMD EPYC)."]}}